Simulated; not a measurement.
{"formula": "Mg3Ir", "space_group": "Pnma", "property": "optical response and colour of a metal", "method": {"name": "r²SCAN", "program": "dft", "known_error": "In our tests on 21 metals, its reflectance near 633 nm missed the measured one by 4 percentage points in the median, but by 19 to 28 in copper, TiN and AuAl₂, and in an earlier test by 38 in VN."}, "notes": ["The spectrum is that of independent particles, without local fields or spin–orbit coupling. The free electrons' damping isn't calculated, but taken as 0.1 eV. The transitions between bands are smeared by 0.1 eV, and their lifetimes, which would smooth peaks and dips, are left out.", "A reflectance is a flat surface's at normal incidence, and the colour is that of its mirror reflection in daylight. They and ε are means over polarisations. The film is free-standing and has that mean ε, and the sunlight is AM1.5G. The sphere is far smaller than the wavelength, and a value for a range is a mean over photon energy.", "The lowest plasmon is taken as the first energy at which ε₁ rises through zero with an ε₂ under 2, or under 5 if that zero is sharp. The strongest peak of energy loss can lie far higher. Over 8 eV ε₁ often grazes zero, so the plasmon can be many eV wide, and another zero could have counted. Its energy hasn't been tested against measurement."], "caution": "The crystal's structure or ground state is in some doubt; see the notes after the results.", "values": {"unscreened_plasma_energy_of_free_electrons_eV": 4.15, "least_unscreened_plasma_energy_over_polarisations_eV": 3.99, "polarisation_of_plasmon_and_onset": "none, as they are those of the mean ε", "lowest_plasmon_eV": 13.18, "interband_onset_eV": null, "reflectance_percent": {"450 nm": 58, "550 nm": 59, "633 nm": 59, "650 nm": 59}, "permittivity_at_633_nm": {"ε1": -5.3, "ε2": 19}, "interband_ε2": {"0.5 eV": 63, "0.75 eV": 34, "1 eV": 29, "1.25 eV": 25, "1.5 eV": 24, "2 eV": 18, "3 eV": 11, "5 eV": 4.0}, "plasmonic_quality_−ε1/ε2_at_633_nm": 0.28, "colour_CIELAB": {"L*": 81, "a*": 1, "b*": 1, "C*": 1}, "sunlight_absorbed_by_an_opaque_piece_percent": 37, "daylight_through_a_10_nm_film_percent": 25, "width_of_hyperbolic_range_eV": 0.0, "absorption_of_a_small_sphere_in_water_um2_per_um3": {"400 to 700 nm": 18, "700 to 1350 nm": 5.6}, "mean_interband_ε2_from_800_to_2500_nm": 31}, "structure": {"cell": {"a": 7.478, "b": 8.05, "c": 5.021}, "sites": [["Mg", "4c", 0.0221, 0.25, 0.0789], ["Mg", "8d", 0.1702, 0.0668, 0.5919], ["Ir", "4c", 0.367, 0.25, 0.9336]], "relaxed_in": "r²SCAN", "starting_structure": "a calculated one from the Alexandria database"}, "ground_state": {"method": "r²SCAN", "program": "dft", "energy_above_hull_meV_per_atom": 24, "magnetic_order": "none"}, "notes_on_the_results": {"notes": ["The free electrons' plasma energy is 4.15 eV (4.0 along a, 4.4 along b and 4.0 along c). With the transitions between bands, the lowest plasmon lies at 13.18 eV, where the mean ε₁ rises through zero and ε₂, with the free electrons' part, is 0.92.", "The mean ε₂ of the transitions between bands is already over 1 at 0.3 eV, the lowest energy that is looked at, so no onset is given. A clear window, in which it stays under 1 just above the plasmon, is looked for only where the plasmon lies under 5 eV.", "At 633 nm, depending on the polarisation, it reflects 60% along a, 57% along b and 59% along c, a contrast of 3 points.", "The absorption of a small sphere of it in water has no strong, clear peak between 0.5 and 5 eV, but rises to 123 μm² per μm³ by 5 eV. The sphere's plasmon needs ε₁ near −3.5 and a small ε₂.", "The remaining notes are on the crystal's structure and ground state.", "Started from a learned potential's guess instead, DFT relaxes the crystal into another form, with space group P6_3/mmc and 18.40 Å³ per atom, which is 9 meV per atom lower.", "The crystal lies 24 meV per atom above another structure of this formula, one from the Materials Project in space group P6_3cm."]}, "run_times": {"this_property": ["r²SCAN single point with independent-particle optics (16 atoms, 192 k-points, 96-point k-mesh for the optics, 204 bands, k·p interpolation between the k-points): 3.9 min on 4 vCPUs (Intel Xeon)."]}}